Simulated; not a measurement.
{"formula": "CsLiTcI6", "space_group": "P312", "property": "magnetic ordering temperature, exchange couplings and magnons", "method": {"name": "r²SCAN+rVV10 fit to collinear orders' energies, with a classical Monte Carlo", "program": "The DFT code and UppASD 6.0.2", "known_error": "On insulators in our tests, it came within a quarter of the measured ordering temperature for 8 of 17, and was mostly too high."}, "notes": ["These values belong to the calculated collinear order, which may well not be the real one, and another order would have others.", "The couplings are from the energies of collinear orders, with the relaxed crystal held. 10 runs were made, in cells of up to 36 atoms. The k-meshes have 8 to 12 points.", "The model leaves out anisotropy, which can hold a collinear order against a small gain.", "The Curie–Weiss temperature is much rougher than an ordering temperature, and can have the wrong sign where couplings compete.", "A coupling's neighbours are the number of such pairs that an atom of its first site has, on average.", "With the same couplings, quantum spins S would have mean-field and Curie–Weiss temperatures (S + 1)/S times as large as these classical ones.", "The values leave out spin–orbit coupling.", "The remaining notes are on the crystal's structure and ground state.", "Without a U, the gap in r²SCAN+rVV10 of a compound with moments on an open d shell can be several times too narrow.", "With spin–orbit coupling a gap in r²SCAN+rVV10 is usually too narrow, so it needn't be nearer the real one than the gap without.", "r²SCAN+rVV10 can choose the wrong magnetic order, or give one to a crystal that really has none."], "caution": "Some of these results are doubtful; see the notes after them.", "values": {"neel_temperature_K": null, "mean_field_temperature_K": null, "curie_weiss_temperature_K": -27, "model_keeps_the_order": false, "magnon_bandwidth_meV": null, "mean_spins_with_what_they_induce_μB": {"Tc": 3.0}, "chief_couplings": [{"pair": "Tc–Tc", "distance_Å": 7.27, "neighbours": 6, "spins": "67% opposed", "J_meV": -1.09}, {"pair": "Tc–Tc", "distance_Å": 8.62, "neighbours": 2, "spins": "opposed", "J_meV": -0.26}]}, "structure": {"cell": {"a": 7.273, "c": 8.622}, "sites": [["Cs", "1a", 0, 0, 0], ["Li", "1d", "1/3", "2/3", 0.5], ["Tc", "1f", "2/3", "1/3", 0.5], ["I", "6l", 0.3688, 0.0178, 0.6842]], "relaxed_in": "r²SCAN+rVV10", "starting_structure": "a calculated one from the Alexandria database"}, "ground_state": {"method": "r²SCAN+rVV10", "program": "dft", "energy_above_hull_meV_per_atom": 91, "magnetic_order": "antiferromagnetic"}, "notes_on_the_results": {"notes": ["They are fitted to E = −Σ J e·e over pairs of unit vectors, so a positive J favours parallel spins. There are 2 couplings, out to 8.6 Å, which take in those of longer bonds. The fit misses the energies by 0.10 meV per spin, where those energies span 4.9 meV per spin. So large a misfit could hide weak couplings that matter, so the results are rough.", "All of one atom's couplings add up to: Tc +2.70 meV. In such a sum each counts as positive where it favours this order. In the model, parallel spins lie 4.9 meV per spin above this order, with the structure held.", "Cooled in UppASD, the model ends in a spiral or canted state, 0.55 meV per spin below this order. That gain is 28.8% of the cooled state's energy. In that state the Tc–Tc pairs at 7.27 Å that are parallel in this order have a mean cosine of −0.50, and the Tc–Tc pairs at 7.27 Å that are opposed in this order have a mean cosine of −0.50.", "In a classical Monte Carlo (UppASD) the cooled state orders at 7.4 K, against 15 K in mean field. Since that state isn't the collinear order that was calculated, neither of its temperatures is given as a value."]}, "run_times": {"this_property": ["r²SCAN+rVV10 single point, 8 runs (spin-polarised): from 13 s (18 atoms, 12 k-points) to 37 s (36 atoms, 9 k-points) on 16 vCPUs (Intel Xeon), summing to 3.1 min.", "r²SCAN+rVV10 single point, 2 runs (18 atoms, 12 k-points, spin-polarised): 26 to 30 s each on 4 vCPUs (Intel Xeon).", "UppASD, classical Heisenberg Monte Carlo temperature scan with the model's ground state (2 spins and 8 couplings per cell, supercells of some thousands of spins): 33 s on 16 vCPUs (AMD EPYC).", "Together these used 62 vCPU-minutes."]}}